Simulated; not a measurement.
{"formula": "Ti2Pd4Au3", "space_group": "C2/m", "property": "plasma frequency and Fermi velocity", "method": {"name": "r²SCAN", "program": "The DFT code and BoltzTraP2 26.3.1", "known_error": "In our tests on 28 metals, its plasma frequencies missed the measured ones by 13% in the median and were mostly too high, most of all in the magnets Fe and FeSn, at 1.7 and 2.6 times the measured."}, "notes": ["BoltzTraP2 interpolated the bands from 3682 irreducible k-points. The sums over the Fermi surface are at 300 K, without spin–orbit coupling. The plasma frequency is Drude's, unscreened. All electrons are taken to have one mean free path λ, which isn't calculated. Correlations that make electrons heavier are left out."], "structure": {"cell": {"a": 8.873, "b": 3.928, "c": 8.485, "beta": 107.59}, "sites": [["Ti", "4i", 0.3302, 0, 0.7781], ["Pd", "4i", 0.0021, 0, 0.3238], ["Pd", "4i", 0.3318, 0, 0.1081], ["Au", "2a", 0, 0, 0], ["Au", "4i", 0.3324, 0, 0.4401]], "relaxed_in": "r²SCAN", "starting_structure": "a calculated one from the Alexandria database"}, "values": {"plasma_frequency_eV": 3.14, "rms_fermi_velocity_1e5_m_per_s": 3.33, "resistivity_times_mean_free_path_1e-16_ohm_m2": 17.7, "lowest_plasma_frequency_eV": 2.69, "highest_plasma_frequency_eV": 3.33, "resistivity_times_mean_free_path_along_best_axis_1e-16_ohm_m2": 15.1, "resistivity_times_mean_free_path_along_worst_axis_1e-16_ohm_m2": 24.3}, "ground_state": {"method": "r²SCAN", "program": "dft", "energy_above_hull_meV_per_atom": 0, "magnetic_order": "none"}, "notes_on_the_results": {"notes": ["The plasma frequency is 2.69 eV at 11° from the normal to the bc plane and 3.33 across that direction, with a root mean square of 3.14. On their own k-mesh, these sums have 0.53 states per eV and atom at the Fermi level.", "The resistivity times λ is 15.1 × 10⁻¹⁶ Ω m² along b, 16.1 at 9° from c and 24.3 at 9° from the normal to the bc plane, with a harmonic mean of 17.7."]}, "run_times": {"this_property": ["r²SCAN single point with band energies, 9 runs (9 atoms, 320 k-points): from 15 s (bands at 164 k-points) to 36 s (bands at 1,227 k-points) on 16 vCPUs (AMD EPYC), summing to 3.3 min.", "BoltzTraP2, band interpolation and Boltzmann transport, 3 runs (9 atoms, 4 bands): from 3 s (164 irreducible k-points) to 7 s (1,214 irreducible k-points) on 4 vCPUs (AMD EPYC), summing to 13 s.", "BoltzTraP2, band interpolation and Boltzmann transport (9 atoms, 4 bands, 3,682 irreducible k-points): 32 s on 32 vCPUs (Intel Xeon).", "Together these used 70 vCPU-minutes."]}}